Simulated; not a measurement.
{"formula": "KAuF6", "space_group": "R-3m", "property": "Seebeck coefficient against doping and temperature", "of": {"carriers": "holes"}, "method": {"name": "Boltzmann equation at a constant relaxation time, on r²SCAN's bands with spin–orbit coupling", "program": "The DFT code and BoltzTraP2 26.3.1", "known_error": "In our only tests with gaps over 1 eV in r²SCAN, on three oxides and TiCoSb, whose gaps reach 2.2 eV, it fell short of all 14 measured coefficients, typically by a third."}, "notes": ["BoltzTraP2 interpolated the bands from 137 k-points that symmetry leaves distinct, and misses further points near the edges by about 1 meV.", "Each mass is that of one parabolic band with as many holes and the same conductivity or Seebeck coefficient.", "The values without an axis are for grains of all orientations side by side.", "While one sign of carrier conducts, the coefficient depends on how the relaxation time changes with energy, and not on its length. The second set of values has scattering in proportion to the density of states, which in doped crystals missed measurements by more, nearly always falling short, and sometimes had the wrong sign.", "Doping only moves the Fermi level in the static crystal's bands, which is crude at 10²¹ per cm³. Phonon drag and polarons are left out, and whether the crystal can be so doped or so heated isn't calculated.", "The remaining notes are on the crystal's structure and ground state.", "A real form can lie above another if it is made at high pressure or temperature. DFT can also misrank two forms, as r²SCAN puts rutile above anatase, and hcp Co above bcc.", "In our tests on compounds of Rh, Ir, Pd, Pt or Au with oxygen or a halogen, the gap in r²SCAN was typically 30 to 50% narrower than HSE06's, which may itself be too wide."], "caution": "Some of these results are doubtful; see the notes after them.", "structure": {"cell": {"a": 7.596, "c": 7.254}, "sites": [["K", "3a", 0, 0, 0], ["Au", "3b", 0, 0, 0.5], ["F", "18h", 0.1157, 0.8843, 0.659]], "relaxed_in": "r²SCAN", "starting_structure": "a measured one from the Crystallography Open Database"}, "values": {"net_doping_per_cm3": [1e+18, 1e+19, 1e+20, 1e+21], "seebeck_coefficient_microvolt_per_K": {"300 K": [825, 627, 428, 227], "600 K": [839, 641, 442, 239], "900 K": [845, 646, 448, 245]}, "seebeck_coefficient_with_scattering_by_density_of_states_microvolt_per_K": {"300 K": [827, 628, 430, 232], "600 K": [857, 658, 460, 259], "900 K": [864, 666, 468, 266]}, "seebeck_coefficient_by_axis_microvolt_per_K": {"a": {"300 K": [825, 626, 428, 226], "600 K": [838, 640, 441, 239], "900 K": [844, 645, 446, 244]}, "c": {"300 K": [827, 629, 430, 228], "600 K": [841, 643, 444, 242], "900 K": [849, 650, 452, 250]}}, "conductivity_over_relaxation_time_1e18_per_ohm_m_s": {"300 K": [0.0015, 0.015, 0.15, 1.4], "600 K": [0.00093, 0.0093, 0.092, 0.88], "900 K": [0.00066, 0.0066, 0.066, 0.63]}, "conductivity_over_relaxation_time_by_axis_1e18_per_ohm_m_s": {"a": {"300 K": [0.0019, 0.019, 0.18, 1.7], "600 K": [0.0011, 0.011, 0.11, 1.1], "900 K": [0.0008, 0.008, 0.08, 0.76]}, "c": {"300 K": [0.00086, 0.0086, 0.086, 0.82], "600 K": [0.00053, 0.0053, 0.053, 0.51], "900 K": [0.00039, 0.0039, 0.038, 0.37]}}, "fermi_level_below_the_valence_band_top_eV": {"300 K": [-0.21, -0.15, -0.09, -0.03], "600 K": [-0.45, -0.33, -0.21, -0.09], "900 K": [-0.7, -0.52, -0.34, -0.16]}, "conductivity_mass_in_electron_masses": {"300 K": [19, 19, 19, 20], "600 K": [30, 30, 31, 32], "900 K": [43, 43, 43, 45]}, "seebeck_mass_in_electron_masses": {"300 K": [13, 13, 13, 12], "600 K": [7.3, 7.3, 7.2, 6.7], "900 K": [5.1, 5.1, 5.0, 4.7]}, "highest_power_factor_over_relaxation_time_1e10_W_per_m_K2_s": {"300 K": 7.4, "600 K": 5.0, "900 K": 3.8}, "doping_at_that_power_factor_per_cm3": {"300 K": 1e+21, "600 K": 1e+21, "900 K": 1e+21}, "seebeck_coefficient_at_that_power_factor_microvolt_per_K": {"300 K": 227, "600 K": 239, "900 K": 245}, "gap_of_these_bands_eV": 2.69}, "ground_state": {"method": "r²SCAN", "program": "dft", "energy_above_hull_meV_per_atom": 6, "magnetic_order": "none"}, "notes_on_the_results": {"notes": ["The holes are so heavy that they may hop rather than move in bands, which the calculation assumes.", "The bands have a gap of 2.69 eV, against a gap of 2.71 eV without spin–orbit coupling.", "Within 0.3 eV of their top, the valence bands have maxima at the zone-boundary point k = (0.5, 0.5, 0) (one valley). Here k is in the reciprocal axes of the conventional cell. Valleys with a barrier of under 15 meV between them count as one.", "The highest power factor is sought among the dopings of 10¹⁷ to 10²¹ per cm³ that give the coefficient the carriers' own sign, and leave the Fermi level within 0.5 eV of the gap. At 300, 600 and 900 K it is still rising at one of those limits.", "The remaining notes are on the crystal's structure and ground state.", "The crystal lies 6 meV per atom above another structure of this formula, one from our own calculations in space group R-3."]}, "run_times": {"this_property": ["r²SCAN+SOC single point with band energies, 2 runs (8 atoms, 100 k-points): 6 s (bands at 40 k-points) and 11 s (bands at 125 k-points) on 16 vCPUs (AMD EPYC).", "BoltzTraP2, band interpolation and Boltzmann transport (8 atoms, 8 bands, 137 irreducible k-points): 5 s on 4 vCPUs (AMD EPYC).", "BoltzTraP2, band interpolation and search for valleys (8 atoms, 8 bands, 137 irreducible k-points): 2 s on 4 vCPUs (AMD EPYC).", "Together these used 5.0 vCPU-minutes."]}}